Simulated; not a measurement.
{"formula": "GaRh2Se4", "space_group": "Fd-3m", "property": "electric field gradients and quadrupole couplings", "method": {"name": "r²SCAN", "program": "dft", "known_error": "In our tests on 74 crystals, 83 quadrupole couplings of various elements lay typically 10% from the measured ones, and within 25% four times in five, though small ones can be far off."}, "notes": ["The gradients are for atoms at rest. Vzz is the tensor's principal value of largest size."], "caution": "Some of these results are doubtful; see the notes after them.", "values": {"sites": {"Ga": {"Vzz_1e21_V_per_m2": 0.0}, "Rh": {"Vzz_1e21_V_per_m2": -3.17, "asymmetry": 0.0, "Vzz_axis": "along ⟨111⟩"}, "Se": {"Vzz_1e21_V_per_m2": 12.4, "asymmetry": 0.0}}}, "structure": {"origin_choice": 2, "cell": {"a": 10.596}, "sites": [["Ga", "8a", 0.125, 0.125, 0.125], ["Rh", "16d", 0.5, 0.5, 0.5], ["Se", "32e", 0.2645, 0.2645, 0.2645]], "relaxed_in": "r²SCAN", "starting_structure": "a calculated one from the Alexandria database"}, "ground_state": {"method": "r²SCAN", "program": "dft", "energy_above_hull_meV_per_atom": 48, "magnetic_order": "none"}, "notes_on_the_results": {"notes": ["Among the atoms of Rh, Vzz lies along 4 different directions.", "By Löwdin's projections, Rh's d orbitals hold 8.18 electrons, and dxy + dx²−y² − (dxz + dyz)/2 − dz² is +0.01, with z along the axis of Vzz. These counts move charge from anions to cations, so they compare only between sites with like neighbours, and to about 0.03 electron. A positive imbalance makes Vzz more positive, but uneven p orbitals, which aren't counted, often outweigh it.", "At Se, a coarser mesh of k-points may change the gradient by up to a quarter, or by 0.04 × 10²¹ V/m² where it is small."]}, "run_times": {"this_property": ["r²SCAN single point with electric field gradients, 2 runs (14 atoms): 19 s (7×7×7 k-mesh) and 28 s (9×9×9 k-mesh) on 4 vCPUs (Intel Xeon).", "r²SCAN single point (14 atoms, 7×7×7 k-mesh): 21 s on 4 vCPUs (Intel Xeon).", "Together these used 4.5 vCPU-minutes."]}}